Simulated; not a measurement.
{"formula": "Cu2ZnSiSe4", "space_group": "Pmn2_1", "property": "point defect", "of": {"defect": "Cu vacancy"}, "method": {"name": "HSE06 supercell at one k-point, with the atoms relaxed from where r²SCAN left them after a search in PBEsol, and corrected for its size, with r²SCAN's changes of energy in a larger supercell of 160 atoms", "program": "VASP 6.6.1, with our DFT code for the band gap and the permittivities, and pydefect 0.10.1 for the correction", "known_error": "This sort of defect wasn't checked systematically, but donors' levels deeper than 0.1 eV were 0.3 eV from measured ones on average, and anion vacancies' 0.5 eV; those tests had no larger supercell and no relaxation in the hybrid."}, "notes": ["Charges from +1 to −1 were calculated, in a supercell of 64 atoms whose images lie 12.1 Å apart. There, at one mean-value k-point, away from Γ, VASP relaxed six defect structures with PBEsol, and then, with r²SCAN, the best at each charge that the defect held. A relaxation stops, often at its first step in the second functional, once it is predicted to gain under 4 meV more in the first or 8 meV in the second, and that gain is counted. One that runs out of steps may have up to 50 meV left. The size correction (after Kumagai and Oba) uses a static permittivity of 9.5 to 10.4 by axis.", "A shallow level's depth isn't the hybrid's own, since the model takes its mass and permittivity from the study in r²SCAN.", "The remaining notes are on the crystal's structure and ground state.", "r²SCAN puts Cu's and Ag's filled d levels too high, so such a compound's gap is typically 0.6 to 1.1 eV too narrow, and can close."], "caution": "Some of these results are doubtful; see the notes after them.", "values": {"host_band_gap_eV": 1.75, "stable_charges": [0, -1], "transition_levels": [{"charges": "0/-1", "above_valence_band_eV": 0.07, "below_conduction_band_eV": 1.68, "kind": "shallow acceptor"}]}, "structure": {"cell": {"a": 7.738, "b": 6.772, "c": 6.452}, "sites": [["Cu", "4b", 0.2478, 0.1732, 0], ["Zn", "2a", 0, 0.3484, 0.4898], ["Si", "2a", 0, 0.6687, 0.9899], ["Se", "2a", 0, 0.3493, 0.8726], ["Se", "2a", 0, 0.6813, 0.3471], ["Se", "4b", 0.2399, 0.8369, 0.8703]], "relaxed_in": "r²SCAN", "starting_structure": "a calculated one from the Materials Project"}, "ground_state": {"method": "r²SCAN", "program": "our DFT code", "energy_above_hull_meV_per_atom": 4, "magnetic_order": "none"}, "notes_on_the_results": {"notes": ["VASP then relaxed the perfect cell and two of the defect's structures in HSE06, on the same lattice. The perfect cell's atoms moved by up to 0.02 Å, which gained 0.09 eV, and the defect's structures were given the same moves beforehand. The valence-band top is the perfect cell's highest level, moved by r²SCAN's step from its k-point to the true top. The gap of 1.75 eV is HSE06's by our DFT code on r²SCAN's structure, plus the 0.07 eV by which relaxing widened it at the cell's k-point.", "With r²SCAN, VASP also relaxed the states that are stable or nearly so in a larger supercell, of 160 atoms whose images lie 15.5 Å apart, and corrected them likewise. That changed their energies by 0.00 eV at −1. HSE06 wasn't run in that cell, and its energies at those charges are given the same changes.", "As the Fermi level rises through the gap, the defect's charge goes from 0 to −1. (0/−1) is shallow: no deeper state of its hole was found, and a hydrogen-like model with a calculated band mass of 0.53 free-electron masses binds it by roughly 0.071 eV. No positive state was found to be stable in the gap.", "Counting from the valence-band top, the study from r²SCAN's energies, in HSE06's gap of 1.68 eV on r²SCAN's structure, has (0/−1) shallow, about 0.071 eV from the valence-band top by a hydrogen-like model.", "At a charge of −1, its 4 nearest Se (at first 2.40 to 2.44 Å away) move about 0.15 Å inwards.", "In HSE06 some of the charge is in a band at a charge of 0, so that state is left out.", "The defect's own relaxation in HSE06 gained 0.01 eV at −1.", "These further numbers aren't settled. A state at a charge of 0 isn't counted, since some of the charge is in a band. If it is counted, then by HSE06's own states, at 0 and −1, (0/−1) lies 0.11 eV above the valence-band top. The energy of so spread a hole depends on the cell. At its one k-point, the perfect crystal's highest filled level lies 0.14 eV below the valence-band top, and the hole gains up to 0.10 eV by exchange with itself.", "Another form of this crystal is 4 meV per atom lower, so this one may be unstable to a distortion that this supercell can't hold."]}, "run_times": {"this_property": ["Our DFT code, r²SCAN single point (16 atoms, 36 k-points): 20 s on 4 vCPUs (AMD EPYC).", "Our DFT code, HSE06 single point with band energies (16 atoms, 54 k-points, bands at 3 k-points): 4.3 min on 16 vCPUs (AMD EPYC).", "Our DFT code, r²SCAN single point with band energies (16 atoms, 54 k-points, bands at 4 k-points): 31 s on 4 vCPUs (Intel Xeon).", "Our DFT code, r²SCAN DFPT Γ-point phonons, permittivity and Born charges with their ground state (16 atoms, 72 k-points, further k-points of its own for the field's response): 24 min on 4 vCPUs (Intel Xeon Platinum 8259CL).", "pydefect, finite-size charge corrections, 7 runs: 2 to 3 s each on 4 vCPUs (AMD EPYC), summing to 19 s.", "Its runs, timed or not, include those on the perfect crystal, and the semilocal search for the defect's structures."]}}